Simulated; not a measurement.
{"formula": "Pb3SbBr3", "space_group": "P2_1/m", "property": "Mössbauer parameters", "of": {"nucleus": "121Sb"}, "method": {"name": "r²SCAN+rVV10", "program": "dft", "known_error": "In our tests its isomer shifts missed 16 measured ones by 0.5 mm/s on average, and its quadrupole couplings missed 83 measured ones of various elements, three of them Sb's, by 10% in the median."}, "notes": ["The parameters are for atoms at rest. Velocities are for the γ ray of 37.13 keV. The coupling is eQVzz, for the ground level's tabulated quadrupole moment Q of −543 mb (Stone, IAEA, INDC(NDS)-0833, 2021).", "The isomer shift is against InSb, from the density at the nucleus by a straight line that is fitted to the measured shifts of 16 sites. In our tests that line put InSb itself at +0.47 mm/s, and not at zero. How well it ranks similar crystals hasn't been tested.", "Spin–orbit coupling is left out, which can move the gradients at and beside Pb and Sb. In our tests it moved some heavy elements' by next to nothing, and Bi's in Bi₂Se₃ by over half.", "The remaining notes are on the crystal's structure and ground state.", "The ground state's two gaps alone don't show whether spin–orbit coupling has inverted the bands.", "Without spin–orbit coupling, the gap in r²SCAN+rVV10 of a compound of Pb, Bi or Po can be far wider than the real one, as it is in PbTe and Bi₂Te₃.", "With spin–orbit coupling a gap in r²SCAN+rVV10 is usually too narrow, unless the bands are inverted, so it needn't be nearer the real one than the gap without."], "caution": "The crystal's structure or ground state is in some doubt; see the notes after the results.", "structure": {"cell": {"a": 8.814, "b": 4.565, "c": 12.359, "beta": 100.67}, "sites": [["Pb", "2e", 0.0798, 0.25, 0.381], ["Pb", "2e", 0.217, 0.25, 0.8963], ["Pb", "2e", 0.6013, 0.25, 0.3692], ["Sb", "2e", 0.1627, 0.25, 0.6409], ["Br", "2e", 0.0174, 0.25, 0.1217], ["Br", "2e", 0.5454, 0.25, 0.1225], ["Br", "2e", 0.6613, 0.25, 0.6269]], "relaxed_in": "r²SCAN+rVV10", "starting_structure": "a calculated one from the Alexandria database"}, "values": {"sites": {"Sb": {"isomer_shift_mm_per_s": 0.28, "quadrupole_coupling_mm_per_s": 1.73, "Vzz_1e21_V_per_m2": -3.96, "asymmetry": 0.41, "Vzz_axis": "at 47° to its shortest bond (to Pb)"}}}, "ground_state": {"method": "r²SCAN+rVV10", "program": "dft", "energy_above_hull_meV_per_atom": 29, "magnetic_order": "none"}, "notes_on_the_results": {"notes": ["By Löwdin's projections, Sb's valence shell holds 1.60 s and 3.68 p electrons, of which the p orbital along the axis of Vzz holds 1.25 electrons, and the two across it 1.21 each on average. These counts move charge from anions to cations, so they compare only between sites with like neighbours, and to about 0.03 electron. In our tests an imbalance of under 0.2 electron followed the gradient poorly. In a few test crystals an s electron was worth about −19 mm/s of shift, and a p electron +1.", "The remaining notes are on the crystal's structure and ground state.", "The crystal's relaxation moved far from the starting structure."]}, "run_times": {"this_property": ["r²SCAN+rVV10 single point with electric field gradients (14 atoms, 80 k-points): 7 s on 16 vCPUs (AMD EPYC).", "r²SCAN+rVV10 single point (14 atoms, 80 k-points): 19 s on 16 vCPUs (Intel Xeon).", "Together these used 6.9 vCPU-minutes."]}}